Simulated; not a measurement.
{"material": "amorphous SiO₂/largely crystalline HfO₂ with an oxide layer of 50% Pb and 50% Sr", "family": "dipole layers between amorphous silica and largely crystalline hafnia", "design": {"dopant": "Sr", "codopant": "Pb", "share": 50}, "added_cations_1e14_per_cm2": {"Pb": 3.63, "Sr": 3.63}, "method": "Learned potentials made this structure. NEP89 quenched the two films, and PET-MAD relaxed them, and then, with every mass set to 25 u, melted the middle of the stack at 5000 K, held it at 3200 K for 4.5 ps, cooled it to 1400 K in 9 ps and then to 100 K, and relaxed it. r²SCAN at 500 eV (PAW, Γ point, dipole correction) then relaxed it for up to 12 steps, towards 0.12 eV/Å. Atoms tagged 0 stayed where the potentials put them, and those tagged 2 moved as one body. The undoped stacks' and crystalline oxides' values were calculated beforehand in the DFT code, with the same PAW files. A threshold shift is the vacuum step of a blank, which is the same stack with a layer of HfO₂, less this stack's.", "check_against_measurements": "This method missed its check: for six elements, differences between mean shifts were 0.32 V off, where 0.25 was allowed and predicting no change gives 0.44. That supports a large change's direction, and not its size. The other quantities are unchecked. No measured shift was compared for Pb. Measured with Sr alone, in other stacks: the most negative of five caps of unknown dose (Kirsch et al., Applied Physics Letters, 2008), whose shifts were 0.25 to 0.6 V in size (Sivasubramani et al., VLSI Symposium 2007).", "limits": "There is no silicon channel, gate metal or fixed charge, and the layer was put at the interface by hand. The potentials have no explicit long-range electrostatics. PET-MAD's energies favour large dipoles more than r²SCAN's do, so it probably exaggerates differences between layers. The slab's free faces can set its gap. The melt's height is fixed by an assumed volume for each oxide, which the added thickness mostly repeats.", "note": "This is one small glass. Its step scatters from glass to glass by 0.6 to 1.2 V, depending on the layer, so only the mean of many is a prediction. A state's shares are as the DFT code divides it among the atoms, and another division would give other shares.", "zero_of_the_shifts": "The blank only adds HfO₂ to HfO₂, which should shift nothing, yet its vacuum step lies 0.26 ± 0.05 V from that of the stack with no layer, for an unknown cause. So the zero of these shifts is unsure by about that much, and those from the blank were mostly more negative than the measured ones.", "threshold_shift_of_all_cells_V": {"mean": -1.064, "standard_error": 0.081, "cells": 126, "mean_from_the_stack_with_no_layer": -0.791}, "r2SCAN": {"vacuum_step_hafnia_less_silica_eV": 0.916, "slab_gap_eV": 2.936, "highest_filled_state_shares": {"O": 0.7, "Si": 0.02, "Hf": 0.03, "Pb": 0.25, "Sr": 0.0}, "lowest_empty_state_shares": {"O": 0.64, "Si": 0.28, "Hf": 0.0, "Pb": 0.06, "Sr": 0.03}, "threshold_shift_V": -2.333, "largest_force_left_eV_per_angstrom": 0.632, "dopants": {"Pb": {"effective_coordination_number": 4.03, "oxygen_bond_angstrom": 2.399, "share_of_its_oxygens_on_Si": 0.57, "share_of_its_oxygens_on_Hf": 0.5}, "Sr": {"effective_coordination_number": 4.61, "oxygen_bond_angstrom": 2.51, "share_of_its_oxygens_on_Si": 0.72, "share_of_its_oxygens_on_Hf": 0.33}}, "Si_O_Si_bridges": 43, "oxygens_on_one_Si": 11, "O_O_bonds": 0}, "structure_from_the_learned_potentials": {"cell_angstrom": [10.5, 10.5, 30.0], "elements": "O O O O O O Si O O O O O Si Si O O Si O O Si O O Si Si O O O Si O Si Si O O O O O Si O O O Si O O Si Si Si O Si Si Si Si Si O O Si Si O O O O O Si O O Si O O O O O O O Hf O Hf Hf O Hf Hf Hf O Hf O O O O O O O Hf Hf O Hf Hf O O O O Hf O O O Hf O O O O Hf O O O O O Hf O O O Hf Hf Hf O Hf O O O Hf Hf O O O O O O O O O O Hf Hf O O O Hf O Pb Sr Pb O Pb Sr Sr O O O Sr Pb O O O O", "tags": "1101110100001111010000111111010101100110101000101111100111111001100000012111212122221221212121112122112121121112211121111222212211221222212111221111111111111111", "positions_angstrom": [[4.421, 5.953, 11.365], [5.758, 9.504, 14.807], [5.738, 10.232, 6.604], [10.477, 4.473, 18.936], [7.561, 7.035, 13.144], [4.726, 2.724, 9.724], [6.43, 6.566, 7.833], [0.279, 7.675, 12.414], [1.25, 0.537, 7.718], [0.655, 1.933, 5.597], [3.642, 8.702, 7.043], [6.142, 5.999, 9.354], [2.223, 2.977, 13.278], [5.218, 6.9, 10.387], [10.038, 1.399, 9.427], [4.994, 7.236, 13.73], [0.728, 7.141, 8.234], [2.336, 2.057, 9.596], [9.621, 7.134, 5.687], [8.644, 1.46, 8.572], [10.139, 5.967, 7.991], [3.02, 0.403, 5.924], [10.396, 4.928, 16.199], [10.159, 4.439, 13.184], [5.516, 0.766, 10.674], [8.609, 4.077, 12.959], [9.897, 9.126, 14.586], [6.392, 6.406, 14.128], [0.461, 9.756, 5.492], [7.796, 7.824, 11.766], [0.999, 1.764, 8.754], [2.824, 3.796, 12.04], [2.16, 6.698, 7.581], [0.866, 7.039, 9.877], [2.636, 1.4, 13.337], [4.944, 6.432, 7.118], [1.363, 0.512, 6.101], [7.53, 2.332, 9.448], [0.928, 10.083, 12.577], [7.773, 0.113, 8.346], [3.882, 1.154, 9.91], [8.379, 9.39, 6.175], [6.543, 2.887, 11.813], [7.14, 9.61, 7.232], [4.124, 10.233, 6.982], [3.674, 7.267, 7.753], [3.403, 8.232, 15.528], [10.28, 2.947, 6.582], [10.388, 6.726, 11.175], [10.189, 9.07, 13.03], [2.521, 10.493, 12.522], [6.183, 2.239, 10.366], [6.159, 4.864, 13.597], [0.056, 8.493, 7.638], [9.87, 8.713, 6.185], [4.44, 8.675, 14.423], [0.575, 3.094, 13.215], [0.141, 5.241, 11.79], [2.8, 3.753, 14.58], [8.828, 7.011, 10.787], [6.695, 6.555, 15.648], [9.252, 5.818, 6.635], [8.962, 2.128, 7.12], [6.319, 7.99, 11.03], [7.086, 3.577, 13.224], [9.746, 4.379, 5.991], [3.961, 7.389, 9.348], [6.796, 8.162, 7.896], [7.65, 5.815, 7.04], [4.055, 0.388, 8.475], [0.745, 3.134, 7.897], [3.069, 0.211, 11.011], [5.214, 6.662, 22.978], [8.674, 1.684, 20.792], [5.19, 0.38, 19.272], [8.744, 5.66, 19.046], [5.214, 2.778, 24.451], [6.973, 8.313, 20.337], [3.464, 4.074, 24.081], [1.696, 0.416, 19.072], [1.714, 2.778, 24.454], [6.966, 9.325, 24.079], [10.464, 0.295, 22.693], [6.964, 2.824, 22.497], [8.64, 0.548, 16.98], [5.217, 8.03, 24.449], [5.214, 10.47, 24.503], [1.717, 9.436, 20.548], [3.462, 2.823, 22.496], [1.687, 5.657, 19.107], [3.464, 9.324, 24.079], [8.69, 6.917, 20.789], [6.962, 4.074, 24.081], [10.458, 3.068, 20.39], [6.856, 9.709, 18.72], [9.051, 5.474, 16.936], [3.464, 0.296, 22.689], [6.908, 4.464, 18.684], [8.712, 6.66, 22.979], [10.468, 8.074, 22.493], [3.516, 9.708, 18.792], [5.214, 9.433, 20.678], [10.465, 9.322, 24.08], [1.737, 1.683, 20.814], [3.466, 5.546, 22.692], [8.655, 4.208, 20.541], [5.222, 1.663, 20.855], [1.714, 6.66, 22.977], [10.469, 1.718, 18.908], [1.331, 5.418, 16.867], [3.501, 4.464, 18.711], [8.715, 8.029, 24.45], [8.714, 10.471, 24.508], [6.966, 3.077, 20.348], [1.769, 4.208, 20.583], [10.477, 6.982, 18.87], [10.465, 2.822, 22.499], [8.744, 0.43, 19.032], [10.437, 8.332, 20.357], [3.458, 3.072, 20.358], [8.664, 9.444, 20.528], [5.216, 1.411, 22.978], [3.466, 8.073, 22.494], [1.714, 5.22, 24.504], [5.214, 5.22, 24.506], [5.214, 5.667, 19.184], [1.714, 1.41, 22.981], [8.716, 2.779, 24.454], [3.472, 6.946, 18.831], [5.213, 4.212, 20.597], [8.711, 5.22, 24.507], [6.963, 5.546, 22.691], [1.728, 6.91, 20.806], [6.968, 8.074, 22.494], [1.714, 8.028, 24.448], [6.967, 0.298, 22.691], [1.715, 10.469, 24.506], [3.439, 8.311, 20.344], [10.463, 4.074, 24.083], [1.619, 0.313, 16.973], [5.225, 6.891, 20.804], [6.951, 6.988, 18.783], [8.716, 1.411, 22.982], [10.462, 5.546, 22.693], [2.325, 3.163, 16.726], [6.45, 0.413, 13.066], [1.644, 8.494, 16.735], [3.517, 1.703, 18.87], [10.361, 0.887, 15.6], [3.004, 4.488, 9.882], [7.53, 8.599, 16.492], [7.044, 2.432, 14.336], [10.391, 5.311, 14.541], [10.356, 3.298, 16.235], [7.764, 3.021, 16.706], [3.06, 5.858, 13.281], [8.644, 9.216, 12.206], [3.597, 9.461, 13.202], [10.442, 9.701, 18.809], [6.88, 1.753, 18.808]]}, "structure_after_r2SCAN": {"cell_angstrom": [10.5, 10.5, 30.0], "elements": "O O O O O O Si O O O O O Si Si O O Si O O Si O O Si Si O O O Si O Si Si O O O O O Si O O O Si O O Si Si Si O Si Si Si Si Si O O Si Si O O O O O Si O O Si O O O O O O O Hf O Hf Hf O Hf Hf Hf O Hf O O O O O O O Hf Hf O Hf Hf O O O O Hf O O O Hf O O O O Hf O O O O O Hf O O O Hf Hf Hf O Hf O O O Hf Hf O O O O O O O O O O Hf Hf O O O Hf O Pb Sr Pb O Pb Sr Sr O O O Sr Pb O O O O", "tags": "1101110100001111010000111111010101100110101000101111100111111001100000012111212122221221212121112122112121121112211121111222212211221222212111221111111111111111", "positions_angstrom": [[4.406, 5.913, 11.31], [5.692, 9.904, 14.359], [5.738, 10.232, 6.604], [10.2, 4.719, 18.777], [7.556, 7.358, 12.91], [4.72, 2.758, 9.64], [6.43, 6.566, 7.833], [0.038, 7.921, 12.317], [1.25, 0.537, 7.718], [0.655, 1.933, 5.597], [3.642, 8.702, 7.043], [6.142, 5.999, 9.354], [2.102, 3.074, 13.197], [5.187, 6.892, 10.355], [10.037, 1.397, 9.419], [4.972, 7.54, 13.446], [0.728, 7.141, 8.234], [2.334, 2.045, 9.593], [9.621, 7.134, 5.687], [8.644, 1.46, 8.572], [10.139, 5.967, 7.991], [3.02, 0.403, 5.924], [10.21, 5.132, 16.098], [10.096, 4.637, 13.102], [5.568, 0.856, 10.666], [8.562, 4.35, 12.714], [9.227, 9.821, 13.962], [6.374, 6.733, 13.878], [0.461, 9.756, 5.492], [7.74, 7.976, 11.436], [0.999, 1.764, 8.754], [2.704, 3.881, 11.952], [2.16, 6.698, 7.581], [0.868, 7.138, 9.859], [2.44, 1.491, 13.229], [4.944, 6.432, 7.118], [1.363, 0.512, 6.101], [7.541, 2.365, 9.409], [0.751, 10.315, 12.179], [7.773, 0.113, 8.346], [3.939, 1.169, 9.909], [8.379, 9.39, 6.175], [6.517, 3.108, 11.691], [7.14, 9.61, 7.232], [4.124, 10.233, 6.982], [3.674, 7.267, 7.753], [3.902, 8.49, 15.678], [10.28, 2.947, 6.582], [10.322, 6.873, 11.114], [9.926, 9.425, 12.587], [2.364, 10.589, 12.422], [6.178, 2.33, 10.318], [6.137, 5.172, 13.379], [0.056, 8.493, 7.638], [9.87, 8.713, 6.185], [4.43, 8.931, 14.228], [0.456, 3.258, 13.16], [0.189, 5.441, 11.764], [2.749, 3.824, 14.476], [8.783, 7.029, 10.582], [6.638, 6.875, 15.399], [9.252, 5.818, 6.635], [8.962, 2.128, 7.12], [6.233, 8.072, 10.805], [7.051, 3.865, 13.065], [9.746, 4.379, 5.991], [3.961, 7.389, 9.348], [6.796, 8.162, 7.896], [7.65, 5.815, 7.04], [4.055, 0.388, 8.475], [0.745, 3.134, 7.897], [3.156, 0.227, 11.012], [4.935, 6.906, 22.795], [8.388, 1.936, 20.607], [4.928, 0.648, 19.101], [8.471, 5.918, 18.874], [4.934, 3.022, 24.269], [6.7, 8.56, 20.167], [3.184, 4.318, 23.899], [1.374, 0.691, 18.929], [1.435, 3.022, 24.271], [6.686, 9.569, 23.896], [10.185, 0.539, 22.51], [6.684, 3.068, 22.314], [8.381, 0.799, 16.811], [4.937, 8.274, 24.266], [4.934, 10.714, 24.321], [1.466, 9.682, 20.355], [3.182, 3.067, 22.314], [1.397, 5.894, 18.934], [3.185, 9.568, 23.896], [8.411, 7.175, 20.603], [6.682, 4.318, 23.899], [10.177, 3.326, 20.227], [6.587, 9.965, 18.56], [8.822, 5.635, 16.774], [3.185, 0.54, 22.507], [6.625, 4.713, 18.503], [8.432, 6.904, 22.797], [10.188, 8.319, 22.31], [3.265, 9.918, 18.554], [4.926, 9.7, 20.496], [10.185, 9.566, 23.898], [1.455, 1.946, 20.634], [3.186, 5.791, 22.51], [8.368, 4.468, 20.359], [4.958, 1.922, 20.673], [1.434, 6.904, 22.794], [10.178, 1.986, 18.735], [1.116, 5.658, 16.763], [3.255, 4.724, 18.562], [8.435, 8.273, 24.268], [8.434, 10.715, 24.326], [6.688, 3.327, 20.182], [1.498, 4.456, 20.405], [10.198, 7.232, 18.694], [10.185, 3.066, 22.317], [8.466, 0.675, 18.881], [10.166, 8.578, 20.174], [3.196, 3.334, 20.208], [8.388, 9.695, 20.354], [4.936, 1.655, 22.796], [3.186, 8.317, 22.312], [1.434, 5.464, 24.322], [4.934, 5.464, 24.323], [4.958, 5.901, 19.004], [1.434, 1.654, 22.798], [8.436, 3.024, 24.271], [3.173, 7.238, 18.599], [4.954, 4.478, 20.44], [8.431, 5.464, 24.325], [6.683, 5.79, 22.509], [1.468, 7.162, 20.618], [6.688, 8.319, 22.311], [1.434, 8.273, 24.265], [6.687, 0.542, 22.508], [1.435, 10.714, 24.324], [3.173, 8.55, 20.188], [10.184, 4.318, 23.9], [1.472, 0.733, 16.877], [4.93, 7.153, 20.602], [6.686, 7.246, 18.601], [8.436, 1.656, 22.8], [10.182, 5.79, 22.511], [2.176, 3.297, 16.649], [7.132, 0.604, 13.068], [2.111, 8.731, 16.803], [3.256, 1.951, 18.724], [10.199, 1.134, 15.534], [2.984, 4.495, 9.811], [7.185, 8.933, 16.374], [7.068, 2.771, 14.219], [10.262, 5.52, 14.446], [10.19, 3.499, 16.099], [7.581, 3.283, 16.589], [3.104, 5.892, 13.226], [8.553, 9.43, 11.538], [3.123, 9.442, 13.302], [10.167, 9.968, 18.639], [6.596, 2.003, 18.628]]}, "run_times": ["melt and quench of 2 cells with the learned potential PET-MAD, 64 runs (160 atoms): 3,573 to 6,079 s each on 4 vCPUs (AMD EPYC, Intel Xeon).", "r²SCAN relaxation, 128 runs (160 atoms): 104 to 586 s each on 16 vCPUs (AMD EPYC, Intel Xeon).", "HSE06 single point, 4 runs (160 atoms): 405 to 635 s each on 16 vCPUs (AMD EPYC)."]}